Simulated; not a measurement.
{"formula": "NaCaMn2(HPO4)2(PO4)", "space_group": "C2/c", "property": "refractive index and optical absorption", "method": {"name": "r²SCAN+U by independent particles, moved to HSE06's gap, without excitons, local fields, phonons or spin–orbit coupling", "program": "dft", "known_error": "We have no test on magnets, and in our tests on 54 other crystals with direct gaps over 1.2 eV, it missed the refractive index measured below the gap by 3% on average."}, "notes": ["In a magnet one shift for all transitions is crude, and those within an ion's own shell, which colour many such crystals, are missing.", "The onsets share the error of HSE06's gap. We have no test on such salts of divalent manganese, and in our tests on ten ionic halides without moments, to which it gave 4 to 6 eV, HSE06 was 1.1 to 2.6 eV narrower than the measured band gap.", "The remaining notes are on the crystal's structure and ground state.", "In our tests on oxides of divalent Mn or Ni, the gap in r²SCAN with a U was mostly too narrow, by up to 1.8 eV.", "r²SCAN+U can choose the wrong magnetic order, or give one to a crystal that really has none."], "structure": {"cell": {"a": 12.523, "b": 12.452, "c": 6.719, "beta": 115.32}, "sites": [["Na", "4e", 0, 0.052, 0.25], ["Ca", "4e", 0, 0.7131, 0.25], ["Mn", "8f", 0.2184, 0.1631, 0.6408], ["H", "8f", 0.1265, 0.5006, 0.8008], ["P", "4e", 0, 0.3099, 0.25], ["P", "8f", 0.2133, 0.1038, 0.1149], ["O", "8f", 0.0451, 0.2373, 0.4565], ["O", "8f", 0.0984, 0.3821, 0.2411], ["O", "8f", 0.1487, 0.0021, 0.5939], ["O", "8f", 0.1527, 0.4223, 0.8402], ["O", "8f", 0.1601, 0.1691, 0.902], ["O", "8f", 0.2171, 0.1704, 0.3082]], "relaxed_in": "r²SCAN+U (U = 1.7 eV on Mn)", "starting_structure": "a measured one from the Crystallography Open Database"}, "values": {"refractive_index_at_long_wavelengths": 1.64, "electronic_permittivity": 2.68, "refractive_index_at_589_nm": 1.65, "refractive_index_at_589_nm_by_polarisation": {"at 57° from a": 1.63, "at 31° from c": 1.65, "along b": 1.67}, "birefringence_at_long_wavelengths": 0.033, "birefringence_at_589_nm": 0.034, "abbe_number": 69, "onset_of_direct_absorption_at_1_per_μm_eV": 6.21, "onset_above_band_gap_eV": 0.92, "onset_of_direct_absorption_at_10_per_μm_eV": 7.63, "direct_absorption_at_589_nm_per_μm": 0, "efficiency_of_an_ideal_solar_cell_0.5_μm_thick_by_direct_absorption_percent": 0.0}, "ground_state": {"method": "r²SCAN+U", "program": "dft", "energy_above_hull_meV_per_atom": 0, "magnetic_order": "antiferromagnetic"}, "notes_on_the_results": {"notes": ["Every transition is moved up by 1.04 eV, which makes the least direct gap 5.35 eV, as in HSE06. The band gap in HSE06 is 5.29 eV, and without phonons nothing is absorbed between the two.", "The transition across r²SCAN+U's least direct gap is forbidden or nearly so: its Kane energy 2|p|²/m is under 0.01 eV. The first transition at that point whose mean Kane energy is 1 eV or more lies 2.78 eV higher.", "Direct absorption that is under 1 per μm, but can still matter in a thick piece, begins at the least direct gap of 5.35 eV.", "Some polarisation reaches 1 per μm at 6.20 eV, and at 6.31 eV all of them do, a spread of 0.12 eV. The first polarisation lies nearly perpendicular to the ab plane and the last nearly perpendicular to the bc plane, 80° apart."]}, "run_times": {"this_property": ["HSE06 single point with band energies (84 atoms, 4 k-points, bands at 6 k-points, spin-polarised): 2.4 min on 32 vCPUs (AMD EPYC).", "r²SCAN+U single point with independent-particle optics (84 atoms, 48 k-points, 278 empty bands, spin-polarised): 99 min on 32 vCPUs (AMD EPYC).", "r²SCAN+U single point with independent-particle optics (84 atoms, 48 k-points, 1 k-point for the optics, 192 empty bands, spin-polarised): 4.6 min on 16 vCPUs (AMD EPYC).", "Together these used 55 vCPU-hours."]}}